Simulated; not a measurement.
{"formula": "Sr3Al2P4", "space_group": "C2/c", "property": "point defect", "of": {"defect": "P vacancy", "site": ["P", "8f", 0.1608, 0.0789, 0.5789]}, "method": {"name": "r²SCAN supercell at one k-point, searched from several starting structures in PBEsol, corrected for its size, and set against HSE06's band edges", "program": "VASP 6.6.1, with our DFT code for the band edges and the permittivity, and pydefect 0.10.1 for the correction", "known_error": "Seven anion vacancies' levels were 0.6 eV from measured ones on average; formation energies were 0.5 eV off for Schottky and Frenkel pairs, nearly all in halides, and a like calculation of neutral oxygen vacancies was 0.8 eV off."}, "notes": ["The remaining notes are on the crystal's structure and ground state.", "The gap in r²SCAN is typically 20 to 30% too narrow, by our tests."], "caution": "Some of these results are doubtful; see the notes after them.", "structure": {"cell": {"a": 13.199, "b": 10.184, "c": 6.682, "beta": 91.21}, "sites": [["Sr", "4e", 0, 0.0983, 0.25], ["Sr", "8f", 0.1226, 0.3692, 0.5427], ["Al", "8f", 0.2051, 0.1231, 0.9197], ["P", "8f", 0.1186, 0.3225, 0.0237], ["P", "8f", 0.1608, 0.0789, 0.5789]], "relaxed_in": "r²SCAN", "starting_structure": "a calculated one from the Materials Project"}, "values": {"host_band_gap_eV": 1.98, "stable_charges": [3, 2, 1, 0, -1], "transition_levels": [{"charges": "+3/+2", "above_valence_band_eV": 0.26, "below_conduction_band_eV": 1.72}, {"charges": "+2/+1", "above_valence_band_eV": 0.49, "below_conduction_band_eV": 1.49}, {"charges": "+1/0", "above_valence_band_eV": 1.48, "below_conduction_band_eV": 0.49}, {"charges": "0/-1", "above_valence_band_eV": 1.76, "below_conduction_band_eV": 0.22}], "formation_energy_with_fermi_level_at_valence_band_top_eV": {"+3": -0.44, "+2": -0.19, "+1": 0.3, "0": 1.78, "-1": 3.54}, "formation_energy_with_fermi_level_in_mid_gap_eV": 1.29, "growth_for_these_energies": {"favours_the_defect": "most", "chemical_potentials_from_elements_at_0_K_eV": {"P": -1.86}, "in_equilibrium_with": ["solid Sr₃AlP₃ (structure by analogy)", "solid SrAl₄ from the Materials Project"]}, "opposite_growth": {"chemical_potentials_from_elements_at_0_K_eV": {"P": -0.24}, "in_equilibrium_with": ["solid AlP from the Materials Project", "solid SrP₃ from the Materials Project"], "adds_to_formation_energy_eV": 1.62}, "unpaired_electrons": {"+3": 0, "+2": 1, "+1": 0, "0": 1, "-1": 0}, "capture_of_a_carrier": {"charge_before": 0, "captures": "hole", "zero_phonon_line_eV": 1.48, "relaxation_energy_eV": 0.42, "mean_phonon_energy_meV": 29, "huang_rhys_factor": 14.4, "classical_barrier_to_nonradiative_capture_eV": 0.67, "emission_peak_if_radiative_eV": 1.06, "emission_width_at_300_K_eV": 0.36}}, "ground_state": {"method": "r²SCAN", "program": "our DFT code", "energy_above_hull_meV_per_atom": 0, "magnetic_order": "none"}, "notes_on_the_results": {"notes": ["Charges from +3 to −1 were calculated, in a supercell of 54 atoms whose images lie 10.2 Å apart. There, at one mean-value k-point, away from Γ, VASP relaxed 14 defect structures with PBEsol, and then, with r²SCAN, the best at each charge that the defect held. A relaxation stops, often at its first step in the second functional, once it is predicted to gain under 4 meV more in the first or 8 meV in the second, and that gain is counted. One that runs out of steps may have up to 50 meV left. The size correction (after Kumagai and Oba) uses a static permittivity of 13.3 to 17.2 by axis. Of two sites it is on the one that is lowest at a charge of +3, by 0.55 eV in PBEsol. Its other charges were started only there, and on another site its levels may differ.", "Aligned by the mean electrostatic potential, HSE06's valence-band top lies 0.28 eV below r²SCAN's, and its conduction-band bottom 0.07 eV above r²SCAN's, whose gap is 1.62 eV with the supercell's settings. Unless it is said below, a deep level stays put while those edges move, so its depth changes by that edge's shift.", "At a charge of +3, its 2 nearest Al (at first 2.39 Å away) move about 0.55 Å outwards. At a charge of +2, with one unpaired electron and 54% of the atoms' spin on four P, one Al and one Sr, its 2 nearest Al (at first 2.39 Å away) move about 0.25 Å outwards. At a charge of +1, its 2 nearest Al (at first 2.39 Å away) move about 0.1 Å inwards. At a charge of 0, with one unpaired electron and 43% of the atoms' spin on two Al, its 2 nearest Al (at first 2.39 Å away) move about 0.05 Å inwards. At a charge of −1, its 2 nearest Al (at first 2.39 Å away) move about 0.1 Å inwards.", "At a charge of 0 the defect can capture a hole from the valence-band top, which frees 1.48 eV. The atoms then move, by 4.2 amu^½ Å in mass-weighted distance, and give 0.42 eV to phonons, so the emission peaks at 1.06 eV. Of that relaxation, 0.13 eV is the correction for the cell's size, mostly for the ions' polarisation beyond it. The motion and its forces are only those within the cell. By the forces that set off that motion, the phonons' mean energy is 29 meV, and so the Huang–Rhys factor is 14. That makes the band 0.26 eV wide at half its height in the cold, and 0.36 eV at 300 K. The two states' parabolas cross 0.67 eV up, which is the classical barrier to capture without light. Any error in HSE06's gap passes into these energies. Stiff modes rule the phonons' mean energy, so the Huang–Rhys factor is a lower bound. In our tests in GaN, this method's emission peaks were 0.15 to 0.9 eV too low.", "That near the valence-band top, and at so high a charge, (+3/+2) may not lie in the gap at all, given the error of the correction for the cell's size.", "With the Fermi level less than 0.15 eV above the valence-band top its energy is below zero, so it would form until it had pushed the Fermi level back.", "The level (+3/+2) lies inside r²SCAN's own valence band, and would leave the gap if it moved with that edge to HSE06's. The charge +2 is stable by only 0.12 eV, which is within this method's error, so it may not be stable at all.", "The remaining notes are on the crystal's structure and ground state.", "Learned potentials relaxed some other structures of this formula and put them higher, and DFT didn't calculate them, so one may still be lower."]}, "run_times": {"this_property": ["Our DFT code, r²SCAN single point (18 atoms, 24 k-points): 9 s on 4 vCPUs (AMD EPYC).", "Our DFT code, HSE06 single point (18 atoms, 36 k-points): 84 s on 32 vCPUs (AMD EPYC).", "Our DFT code, r²SCAN single point with band energies (18 atoms, 50 k-points, bands at 4 k-points): 13 s on 4 vCPUs (AMD EPYC).", "Our DFT code, r²SCAN DFPT Γ-point phonons, permittivity and Born charges with their ground state (18 atoms, 32 k-points, further k-points of its own for the field's response): 81 s on 16 vCPUs (AMD EPYC).", "pydefect, finite-size charge corrections, 17 runs: 2 to 3 s each on 4 vCPUs, summing to 36 s.", "Its runs, timed or not, include those on the perfect crystal, and any on an element, but not those behind its hull of competing phases."]}}